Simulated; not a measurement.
{"formula": "BaSrMgBi2", "space_group": "Cmc2_1", "property": "effective masses", "method": {"name": "r²SCAN+rVV10 without spin–orbit coupling or phonons, as the bare bands' conductivity masses, averaged over each edge's carriers at 300 K", "program": "The DFT code and BoltzTraP2 26.3.1", "known_error": "In our tests on two lead chalcogenides, of whose gaps spin–orbit coupling takes much, masses without it were about four times the measured ones or more."}, "notes": ["A carrier's mass is the harmonic mean over directions.", "The distance to the next band is the least at one k-point, among the states within 0.1 eV of the edge.", "Coordinates of k are in the reciprocal axes of the conventional cell.", "The remaining notes are on the crystal's structure and ground state.", "The ground state's two gaps alone don't show whether spin–orbit coupling has inverted the bands.", "Without spin–orbit coupling, the gap in r²SCAN+rVV10 of a compound of Pb, Bi or Po can be far wider than the real one, as it is in PbTe and Bi₂Te₃.", "With spin–orbit coupling a gap in r²SCAN+rVV10 is usually too narrow, unless the bands are inverted, so it needn't be nearer the real one than the gap without."], "caution": "Some of these results are doubtful; see the notes after them.", "structure": {"cell": {"a": 4.951, "b": 18.918, "c": 7.881}, "sites": [["Ba", "4a", 0, 0.201, 0], ["Sr", "4a", 0, 0.0228, 0.3029], ["Mg", "4a", 0, 0.4067, 0.1404], ["Bi", "4a", 0, 0.1667, 0.5471], ["Bi", "4a", 0, 0.4382, 0.5183]], "relaxed_in": "r²SCAN+rVV10", "starting_structure": "a guess, made by putting other elements into another crystal's structure, and relaxing or resizing it with learned potentials"}, "values": {"electron_mass_mₑ": 0.29, "electron_masses_by_direction_mₑ": {"along a": 0.14, "along c": 0.65, "along b": 0.78}, "electron_density_of_states_mass_mₑ": 0.39, "effective_density_of_conduction_states_at_300_K_per_cm3": 6.2e+18, "conduction_bottom_at": "zone-boundary point k = (0, 1, 0)", "distance_to_the_next_conduction_band_eV": 0.87, "hole_mass_mₑ": 0.33, "hole_masses_by_direction_mₑ": {"along c": 0.15, "along a": 0.79, "along b": 1.0}, "hole_density_of_states_mass_mₑ": 0.48, "effective_density_of_valence_states_at_300_K_per_cm3": 8.4e+18, "valence_top_at": "Γ", "distance_to_the_next_valence_band_eV": 0.13}, "ground_state": {"method": "r²SCAN+rVV10", "program": "dft", "energy_above_hull_meV_per_atom": 0, "magnetic_order": "none"}, "notes_on_the_results": {"notes": ["Spin–orbit coupling, which is left out, takes much of HSE06's gap, so the real masses may be far from these, and even several times lighter.", "Spin–orbit coupling may invert these bands, which would make these masses false."]}, "run_times": {"this_property": ["r²SCAN+rVV10 single point with band energies, 6 runs (10 atoms, 60 k-points): from 8 s (bands at 37 k-points) to 31 s (bands at 320 k-points) on 16 vCPUs (AMD EPYC), summing to 2.3 min.", "BoltzTraP2, band interpolation and Boltzmann transport (10 atoms, 5 bands, 563 irreducible k-points): 12 s on 4 vCPUs (Intel Xeon).", "Together these used 37 vCPU-minutes."]}}